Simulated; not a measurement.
{"formula": "Tl4PuO5", "space_group": "I4/m", "property": "refractive index and optical absorption", "method": {"name": "r²SCAN by independent particles, moved to HSE06's gap, without excitons, local fields, phonons or spin–orbit coupling", "program": "dft", "known_error": "We have no test on magnets, and in our tests on 54 other crystals with direct gaps over 1.2 eV, it missed the refractive index measured below the gap by 3% on average."}, "notes": ["Spin–orbit coupling, which is left out, splits a partly filled f shell, and may change the gap and this spectrum markedly.", "The onsets share the error of HSE06's gap. We have no test on such magnets, and in our tests on four magnetic dioxides of actinides HSE06 missed the measured gap by 0.3 eV on average.", "The remaining notes are on the crystal's structure and ground state.", "A partly filled 5f shell has several states in r²SCAN, and a calculation can end in one that is up to 0.1 eV per atom above the lowest, with another gap and another ranking of the magnetic orders.", "r²SCAN puts the filled 5f levels of plutonium too high and the empty ones too low, so the real gap may be much wider than r²SCAN's, as it was by 1.5 to 2 eV in our tests of three dioxides.", "r²SCAN can choose the wrong magnetic order, or give one to a crystal that really has none."], "caution": "Some of these results are doubtful; see the notes after them.", "values": {"refractive_index_at_long_wavelengths": 2.52, "electronic_permittivity": 6.35, "refractive_index_at_589_nm": 2.69, "refractive_index_at_589_nm_by_polarisation": {"across c": 2.72, "along c": 2.61}, "birefringence_at_long_wavelengths": 0.115, "birefringence_at_589_nm": 0.177, "abbe_number": null, "onset_of_direct_absorption_at_1_per_μm_eV": 2.02, "onset_above_band_gap_eV": 0.27, "onset_of_direct_absorption_at_10_per_μm_eV": 2.91, "direct_absorption_at_589_nm_per_μm": 0.9, "efficiency_of_an_ideal_solar_cell_0.5_μm_thick_by_direct_absorption_percent": 14.2}, "structure": {"cell": {"a": 9.277, "c": 4.469}, "sites": [["Tl", "8h", 0.2017, 0.4165, 0], ["Pu", "2a", 0, 0, 0], ["O", "2b", 0, 0, 0.5], ["O", "8h", 0.1446, 0.8388, 0]], "relaxed_in": "r²SCAN", "starting_structure": "a calculated one from the Alexandria database"}, "ground_state": {"method": "r²SCAN", "program": "dft", "energy_above_hull_meV_per_atom": 34, "magnetic_order": "antiferromagnetic"}, "notes_on_the_results": {"notes": ["Every transition is moved up by 0.98 eV, which makes the least direct gap 1.82 eV, as in HSE06. The band gap in HSE06 is 1.75 eV, and without phonons nothing is absorbed between the two.", "The transition across r²SCAN's least direct gap is forbidden or nearly so: its Kane energy 2|p|²/m is under 0.01 eV. The first transition at that point whose mean Kane energy is 1 eV or more lies 1.51 eV higher.", "Some polarisation reaches 1 per μm at 2.00 eV, but from 2.13 to 2.30 eV none does, and only at 2.51 eV do they all. By axis, it is first reached at 2.02 eV across c and 2.04 eV along c. In between, the strongest absorption falls back to 0.01 per μm, at 2.22 eV.", "Up to 9 eV, the mean ε₂, smoothed by 0.1 eV, has a peak of 11 at 5.9 eV.", "Light of 589 nm lies above the direct gap, so the index there is the real part of a complex one, which we haven't tested and which can change fast with the wavelength. The mean index rises by 0.2020 from 656 to 486 nm, for an Abbe number of 8.4, which doesn't count, since the crystal absorbs at or near those wavelengths.", "Sunlight (AM1.5G) offers 21.0 mA/cm² above the band gap of 1.75 eV, of which a film 500 nm thick on a mirror, with no reflection at its front, absorbs 10.8 by direct transitions. With only the radiative loss of a perfect absorber with that gap, a film's efficiency would be 14.2%. That is as uncertain as the absorption near the edge.", "The shift exceeds the gap that it corrects, so the strength of the absorption near the edge is uncertain. Where that absorption is strong, the index is uncertain too, even at long wavelengths. In a magnet one shift for all transitions is crude, and those within an ion's own shell, which colour many such crystals, are missing. Its magnetic order, with its orbitals, has less symmetry than the given structure, and so adds to any difference between polarisations. Domains, or warmth, would average that part out. With Tl and Pu, spin–orbit coupling could lower the edge by anything from almost nothing to about 1.2 eV, and no value from this spectrum is corrected for that. If p, d or f levels of Tl and Pu form a band edge, spin–orbit coupling mixes them, which can brighten a weak or forbidden transition, though not one that parity forbids, and can shrink the spread between polarisations. r²SCAN misplaces the f levels of Pu, so the transitions from or to them are unreliable.", "The order of its spins splits polarisations that the given structure makes alike, so the spread of the onsets is unsure, and the birefringence may owe something to that order.", "A weaker band lies below the main absorption, and the onset at 1 per μm may be either's.", "The remaining notes are on the crystal's structure and ground state.", "The ground state's moments on plutonium are the spins alone, without the orbital moments that spin–orbit coupling brings. The real moments on plutonium, and their order, may be quite different, or they may vanish.", "In its magnetic order, a distortion strains the crystal by up to 0.4% and shifts atoms by up to 0.01 Å, which is averaged out in the structure that is given."]}, "run_times": {"this_property": ["HSE06 single point with band energies, 2 runs (20 atoms, 18 k-points, bands at 7 k-points, spin-polarised): 15 to 18 min each on 16 vCPUs (Intel Xeon).", "PBEsol+U single point, 2 runs (20 atoms, 12 k-points, spin-polarised): 38 to 44 s each on 4 vCPUs (Intel Xeon).", "PBEsol+U search for the lowest filling of the orbitals (20 atoms, 12 k-points, spin-polarised, light settings): 2.4 min on 4 vCPUs (Intel Xeon).", "r²SCAN single point with independent-particle optics, 2 runs (20 atoms, 112 k-points, spin-polarised): 39 s (1 k-point for the optics, 52 empty bands) and 27 min (99 empty bands, k·p interpolation between the k-points) on 16 vCPUs.", "Together these used 17 vCPU-hours."]}}